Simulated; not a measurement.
{"formula": "Ba3BAsS7", "space_group": "Pnma", "property": "lattice thermal conductivity", "of": {"temperature_K": 600}, "method": {"name": "the phonons' Boltzmann equation with three-phonon, four-phonon and isotope scattering, and wave-like tunnelling between branches, on forces from r²SCAN+rVV10", "program": "The DFT code, phono3py 4.13 and FourPhonon 1.3, with our own scripts for the force constants", "known_error": "In our tests near 300 K, some in PBEsol, crystals that were too anharmonic for this method or had imaginary modes came out at 0.3 to 4 times the measured value."}, "notes": ["The crystal is taken as perfectly ordered, and any mixing of its elements on one kind of site, as in a solid solution, would usually lower the conductivity, and greatly if their masses differ widely.", "An element's sites are numbered in the order in which the structure lists them.", "Wavevectors q are in the reciprocal axes of the conventional cell.", "The remaining notes are on the crystal's structure and ground state.", "The gap in r²SCAN+rVV10 is typically 20 to 30% too narrow, by our tests."], "caution": "Some of these results are doubtful; see the notes after them.", "values": {"conductivity_W_per_m_K": null}, "structure": {"cell": {"a": 8.868, "b": 6.652, "c": 21.18}, "sites": [["Ba", "4c", 0.009, 0.25, 0.103], ["Ba", "4c", 0.4085, 0.25, 0.7757], ["Ba", "4c", 0.4882, 0.25, 0.0761], ["B", "4c", 0.2629, 0.25, 0.2279], ["As", "4c", 0.2352, 0.25, 0.9425], ["S", "4c", 0.0807, 0.25, 0.8638], ["S", "4c", 0.2094, 0.25, 0.3113], ["S", "4c", 0.4734, 0.25, 0.9186], ["S", "8d", 0.2103, 0.5136, 0.0007], ["S", "8d", 0.2178, 0.5178, 0.6834]], "relaxed_in": "r²SCAN+rVV10", "starting_structure": "a guess, made by putting other elements into another crystal's structure, and relaxing or resizing it with learned potentials"}, "ground_state": {"method": "r²SCAN+rVV10", "program": "dft", "energy_above_hull_meV_per_atom": 2, "magnetic_order": "none"}, "notes_on_the_results": {"notes": ["The conductivity isn't settled, since at 600 K the calculated widths of its phonons are on average 12.7% of their frequencies, and we trust this perturbation theory only up to 8%. Without four-phonon scattering, whose calculated rates are unsure once they are so high, the mean width would be 7.5%. The fitted force constants give no imaginary phonon.", "The solution itself came to 0.38 W/(m K), as a mean over directions. That and the figures below may be far off, and count as no values. In our tests, crystals that were too anharmonic mostly came out at 0.4 to 0.9 times their measured conductivities, but CuI at 4 times. The force constants were fitted to the forces in 36 randomly displaced supercells, with Born charges found by perturbation theory with r²SCAN.", "By direction, the solution came to 0.32 W/(m K) along a, 0.43 along b and 0.38 along c.", "The heat capacity is 1.53 MJ/(m³ K). In displacements as large as classical thermal motion's, the cubic forces are 26% of the harmonic ones. The strongest bonds set that figure, which says little of a loosely held atom. Over all the modes, most of which carry little heat, the phonons' widths are on average 12.7% of their frequencies, and would be 7.5% without four-phonon scattering. Four-phonon collisions make 24% of the scattering of those that carry the heat.", "Half of the heat is carried by phonons below 31 cm⁻¹, and nine tenths below 129, in a spectrum that reaches 861 and whose widest gap runs from 468 to 814. Half is carried by free paths of over 4.3 nm, in modes that hold 0.41% of the heat capacity. Half is carried by phonons that are faster than 1.8 km/s, and half by those that live longer than 2.2 ps. These medians follow whichever modes still carry the heat, so more scattering can raise them.", "By frequency, in steps of 25 cm⁻¹ from zero, the shares of the heat are 29, 45, 8, 5, 3, 2, 2, 1 and 2%, with 4% above 225. By branch, counted from the lowest at each wavevector, the first 6 carry 12, 18, 12, 10, 18 and 1%, and the other 138 together 29%.", "These are the 8 modes with the largest shares of the heat on this mesh of 105 wavevectors, each with its number of equivalent wavevectors, its frequency, speed and lifetime, and their joint share: branch 5 at q = (0, 0, 1/3), ×2, 22 cm⁻¹, 3.8 km/s, 8.6 ps, 7.3%; branch 3 at q = (1/5, 0, 0), ×2, 29 cm⁻¹, 3.7 km/s, 5.2 ps, 6.5%; branch 2 at q = (1/5, 0, 1/3), ×4, 18 cm⁻¹, 2.0 km/s, 8.3 ps, 4.6%; branch 5 at q = (1/5, 0, 1/3), ×4, 35 cm⁻¹, 3.4 km/s, 2.6 ps, 4.4%; branch 4 at q = (0, 1/7, 0), ×2, 31 cm⁻¹, 3.9 km/s, 3.3 ps, 4.3%; branch 5 at q = (0, 1/7, 1/3), ×4, 34 cm⁻¹, 3.5 km/s, 2.3 ps, 3.8%; branch 1 at q = (1/5, 1/7, 1/3), ×8, 22 cm⁻¹, 1.8 km/s, 3.2 ps, 2.6%; branch 2 at q = (1/5, 1/7, 0), ×4, 26 cm⁻¹, 2.3 km/s, 3.1 ps, 2.3%. The modes nearest Γ also stand for the longer waves that the mesh misses, so their shares, and those of the lowest frequencies, depend on the mesh. The four-phonon rates are sampled at random, so the lifetime and share of a mode that is scattered mostly that way can be far off.", "It would be 17% higher without four-phonon scattering, 1% higher with one isotope of each element, and the same by relaxation times. Tunnelling between modes gives 60% of it, or 0.23 W/(m K), which is left out of the shares of the heat above. Our own correction for the longest sound waves, which phono3py's mesh samples poorly, gives 7% of the conductivity. In grains of 100 nm, whose walls scatter every phonon, it is 0.36 W/(m K), or 95% as much. That includes 0.23 W/(m K) of tunnelling, which was calculated again with the walls' scattering added to the modes' widths. Of the heat in those grains, tunnelling aside, half is carried below 34 cm⁻¹ and nine tenths below 141, and the lowest three branches carry 40%. With tunnelling, the conductivity within such a grain is 0.31 W/(m K) along a, 0.42 along b and 0.36 along c. Tunnelling isn't calculated again for the mean values without four-phonon scattering and with one isotope of each element, but is held at 0.23 W/(m K).", "By the fitted force constants, the lowest optical mode at Γ is 25 cm⁻¹, moving the atoms mostly along b, with 47% of its kinetic energy on Ba (24% on Ba2 and 12% on Ba1) and 42% on S (13% on S5 and 12% on S2); and the lowest mode of the waves that double the cell, at q = (0, 0, 1/2), is 14 cm⁻¹, moving the atoms mostly along b, with 55% of its kinetic energy on Ba (19% on Ba1 and 18% on Ba2), 33% on S and 10% on As. Under 40 cm⁻¹ the fit can be off by tens of cm⁻¹, and can hide a weak instability. A mode can be low because its atoms are heavy, so these shares needn't show which atom is held most loosely.", "At 600 K its phonons are strongly damped. Heat then also shifts their frequencies, which is left out, and can change the value by a third or more.", "A separate calculation of its harmonic spectrum, by frozen waves, found no imaginary mode at its own wavevectors."]}, "run_times": {"this_property": ["Drawing of randomly displaced supercells: 5 s on 4 vCPUs (AMD EPYC).", "r²SCAN+rVV10 single point, 40 runs: from 15 s (192 atoms, 1 k-point) to 1.9 min (192 atoms, 2 k-points) on 16 vCPUs, summing to 30 min.", "r²SCAN DFPT permittivity and Born charges with their ground state (48 atoms, 12 k-points, further k-points of its own for the field's response): 79 s on 16 vCPUs (AMD EPYC).", "phono3py and FourPhonon, phonon Boltzmann transport with three-phonon scattering and randomly sampled four-phonon processes, after a fit of force constants to given forces (48 atoms, 105 three-phonon q-points): 12 min on 16 vCPUs (Intel Xeon).", "Together these used 12 vCPU-hours."]}}